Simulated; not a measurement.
{"defect": "interstitial O", "place": "1.2 Å from the electrode's outer plane at interface 2", "stack": "orthorhombic Hf₀.₅Zr₀.₅O₂ between TiN(111) electrodes", "series": ["Interstitial O, in a stack of orthorhombic Hf₀.₅Zr₀.₅O₂ between TiN(111) electrodes, by its depth", "Interstitial O at the interface, for orthorhombic Hf₀.₅Zr₀.₅O₂ between electrodes, by the electrode", "Interstitials at interface 2, in a stack of orthorhombic Hf₀.₅Zr₀.₅O₂ between TiN(111) electrodes, by the element"], "model": "The clean cell has 356 atoms and an area of 160 Å², with sides of 15.2 and 10.5 Å. It repeats the electrode and the oxide with no vacuum, so it's a shorted capacitor with two interfaces, whose outer planes of metal are 17.9 Å apart. The electrode is 7 atomic planes of rock-salt TiN(111), ending in Ti. It's strained by +1.6% and +1.3% in the plane, to fit the oxide, which has r²SCAN's lattice. The oxide has its exact formula, with no further oxygen for the electrode. Its interior is polarised across the layers, from interface 2 towards interface 1, and its planes of Hf and Zr alternate. From interface 1 to 2, its planes of 12 cations have 12, 24, 24, 24, 24, 24 and 12 O atoms before, between and after them. The learned potential PET-MAD annealed its faces from 2200 K, with springs that kept the electrode whole and the layers from mixing. r²SCAN took the lowest of 3 such stacks, tried 28 local disturbances on it (none of the last round lowered it by over 0.06 eV), and relaxed its atoms and period. It is one model, and a real interface has many structures.", "method": "Plane-wave PAW DFT, with waves that fade out about a cutoff of 510 eV and end at 561, a shifted 2×2×1 k-mesh and 0.2 eV of Gaussian smearing, extrapolated to none. The meta-GGA r²SCAN relaxed all the atoms. The screened hybrid HSE06, the meta-GGA LAK and the GGA PBEsol are single points on its structures. Each functional's last run had a search for lower electronic states, and a free spin unless a note says otherwise. A hybrid gives the oxide the widest gap of these, and is the least suited to the metal. The learned potential PET-MAD tried it in 14 voids of this region, and relaxed 30 more starts around the best. r²SCAN relaxed 5 of the resulting forms. Before r²SCAN's lowest form was chosen, another learned potential relaxed 64 distortions of the best so far, which gave no new form to try. The lattice is the clean stack's. Every formation energy includes r²SCAN's step to a 4×4×1 mesh, which is +0.02 eV. The oxide's band edges are its bulk's in the same functional, lined up by the potential at its inner atoms. The cell is neutral, so any charge on the defect comes from the electrodes, whose Fermi level sets it. Every value is for this cell's 6.3 × 10¹³ defects per cm², with no correction to a lone defect. Inside the oxide that density favours smaller charges, lowers a positive defect's levels and raises a negative one's. No value has vibrations or temperature.", "known_errors": "Against 10 measured barriers for electrons, in stacks with stoichiometric interfaces, HSE06 was 1.34 eV off on average (42% of their size), mostly too low. That failed our check, as it did no better between like cases than predicting no change. Against 8 measured barriers for electrons, in stacks with oxidised interfaces, HSE06 was 0.80 eV off on average (25% of their size), mostly too low. That failed our check, as it did no better between like cases than predicting no change. A defect's shift of the barrier had the measured sign in 9 of 9 cases in HSE06, as a median over sites, though 7 of those medians were under 0.1 eV. No formation energy or size of a shift was checked. Where this model's barriers differ from a real gate's, a defect inside the oxide can take another charge there, and its energy differs by about its charge times that. In r²SCAN, doubling the cell's area (at one k-point) lowered the formation energies of charged defects inside the oxide by 0.07 to 0.21 eV in HfO₂ (four cases, averaging 3.5% of their mean size) and by 0.4 to 0.5 eV in SiO₂ (three, 23%). It moved two in amorphous Al₂O₃ by −0.1 and +0.7 eV, the second of which had rebuilt the small cell's glass, and two at an interface by up to 0.06 eV. A harder search, from other random starts, agreed within 0.02 eV in 22 of 23 sampled cases, and lowered one O vacancy in a glass by 1.4 eV (23%). Both used only PET-MAD. Further starts from another learned potential lowered 5 of 50 cases by over 0.1 eV, by a median of 0.4 eV (19%) and up to 4.8, and the method says whether this case had those. No search annealed, so a lower form can still be missed, above all in a glass.", "notes": ["In HSE06, LAK, r²SCAN and PBEsol the oxide's inner atoms hold a little charge at the Fermi level, in the tails of the electrode's states or in states of their own.", "With a free spin HSE06 makes a false magnet of this electrode (0.10 μB on its average atom), so its values here have no spin."], "conventions": "A formation energy exchanges atoms with O₂ molecules. Edges and peaks count from the Fermi level, and the near atoms' places from the defect, with z rising through the oxide from interface 1 to 2. The barrier runs from the Fermi level to the oxide's conduction edge. The bands' shift fades towards a far electrode because the two are shorted. The barrier's shift follows that of the bands back to the nearer interface, and a positive one raises the electrode's effective work function. A peak is one in the density of Kohn–Sham states on the oxide's atoms near the defect, between −5 and +2.8 eV, and isn't a charge transition level. An orbital of both spins that lay wholly on those atoms would count as two states.", "formation_energy_eV": {"HSE06": -5.5, "LAK": -5.79, "r²SCAN": -5.83, "PBEsol": -5.44}, "electron_barrier_of_the_clean_interface_eV": {"HSE06": 0.77, "LAK": 0.54, "r²SCAN": 0.55, "PBEsol": 0.43}, "shift_of_that_barrier_eV": {"HSE06": -0.01, "LAK": -0.02, "r²SCAN": -0.02, "PBEsol": -0.01}, "agreement_of_the_functionals": {"formation_energy": "the same sign in all, with a spread of 0.39 eV, or 7% of its mean size", "shift_of_the_barrier": "within 0.02 eV of zero in all, with a spread of 0.01 eV"}, "relaxed_structure": {"r²SCAN": {"bonds_angstrom": {"O357": {"Hf342": 2.1, "Ti3": 2.1, "Ti2": 2.14, "Ti7": 2.16}}, "largest_move_of_a_host_atom_angstrom": {"within 5 Å": 0.13, "beyond": 0.07}, "near_atoms_angstrom": {"O357": [0.0, 0.0, 0.0], "Hf342": [-0.83, -1.05, -1.62], "Ti3": [-1.46, 0.92, 1.2], "Ti2": [0.06, -1.73, 1.24], "Ti7": [1.54, 0.84, 1.25], "O331": [0.77, -0.11, -2.45], "O356": [-2.85, 0.07, -0.13], "N21": [-1.47, -0.86, 2.31], "Hf344": [1.76, 1.56, -1.66], "N25": [0.04, 1.76, 2.35], "O352": [-1.51, -2.53, -0.19], "N24": [1.56, -0.87, 2.36], "O349": [2.98, 0.1, -0.19], "O346": [1.53, 2.59, 0.04], "O345": [1.59, -2.59, 0.04], "O354": [-1.56, 2.64, -0.19], "O320": [-1.81, 0.51, -2.7]}}}, "other_minima_without_the_electronic_search": {"r²SCAN": [{"eV_higher": 0.04, "bonded_to": "three Ti and one Hf"}, {"eV_higher": 0.17, "bonded_to": "three Ti and one Hf"}]}, "electrons": {"HSE06": {"oxide_edges_nearest_the_defect_in_the_clean_stack_eV": {"valence": -4.8, "conduction": 0.77}, "those_edges_as_the_layer_of_defects_shifts_them_eV": {"valence": -4.81, "conduction": 0.76}, "peaks_that_it_adds_in_that_gap": "none found", "bader_electrons_gained_by_the_electrode": -0.83, "bader_charges": {"O357": -1.42, "Hf342": 2.74, "Ti3": 1.88, "Ti2": 1.81, "Ti7": 1.82}, "their_changes_from_the_clean_stack": {"Hf342": 0.44, "Ti3": 0.29, "Ti2": 0.33, "Ti7": 0.27}, "shift_of_the_oxide's_bands_eV_by_distance_from_that_interface": {"4 Å": -0.01, "6 Å": -0.01, "9 Å": -0.01, "11 Å": -0.01, "14 Å": 0.0}}, "LAK": {"oxide_edges_nearest_the_defect_in_the_clean_stack_eV": {"valence": -4.04, "conduction": 0.54}, "those_edges_as_the_layer_of_defects_shifts_them_eV": {"valence": -4.05, "conduction": 0.52}, "peaks_that_it_adds_in_that_gap": "none found", "bader_electrons_gained_by_the_electrode": -0.82, "bader_charges": {"O357": -1.42, "Hf342": 2.75, "Ti3": 1.89, "Ti2": 1.83, "Ti7": 1.84}, "their_changes_from_the_clean_stack": {"Hf342": 0.49, "Ti3": 0.29, "Ti2": 0.33, "Ti7": 0.25}, "spin_on_the_near_atoms_muB": 0.01, "shift_of_the_oxide's_bands_eV_by_distance_from_that_interface": {"4 Å": -0.02, "6 Å": -0.01, "9 Å": -0.01, "11 Å": -0.01, "14 Å": 0.0}}, "r²SCAN": {"oxide_edges_nearest_the_defect_in_the_clean_stack_eV": {"valence": -3.9, "conduction": 0.55}, "those_edges_as_the_layer_of_defects_shifts_them_eV": {"valence": -3.92, "conduction": 0.53}, "peaks_that_it_adds_in_that_gap": "none found", "bader_electrons_gained_by_the_electrode": -0.8, "bader_charges": {"O357": -1.4, "Hf342": 2.69, "Ti3": 1.83, "Ti2": 1.78, "Ti7": 1.78}, "their_changes_from_the_clean_stack": {"Hf342": 0.45, "Ti3": 0.29, "Ti2": 0.31, "Ti7": 0.25}, "spin_on_the_near_atoms_muB": 0.01, "shift_of_the_oxide's_bands_eV_by_distance_from_that_interface": {"4 Å": -0.01, "6 Å": -0.01, "9 Å": -0.01, "11 Å": -0.01, "14 Å": 0.0}}, "PBEsol": {"oxide_edges_nearest_the_defect_in_the_clean_stack_eV": {"valence": -3.45, "conduction": 0.43}, "those_edges_as_the_layer_of_defects_shifts_them_eV": {"valence": -3.46, "conduction": 0.42}, "peaks_that_it_adds_in_that_gap": "none found", "bader_electrons_gained_by_the_electrode": -0.79, "bader_charges": {"O357": -1.33, "Hf342": 2.58, "Ti3": 1.74, "Ti2": 1.69, "Ti7": 1.69}, "their_changes_from_the_clean_stack": {"Hf342": 0.4, "Ti3": 0.28, "Ti2": 0.29, "Ti7": 0.24}, "spin_on_the_near_atoms_muB": 0.0, "shift_of_the_oxide's_bands_eV_by_distance_from_that_interface": {"4 Å": -0.01, "6 Å": -0.01, "9 Å": -0.01, "11 Å": -0.01, "14 Å": 0.0}}}, "run_times": ["survey of an interstitial's places with the learned potential PET-MAD (357 atoms): 320 s on 16 vCPUs (AMD EPYC).", "search of the defect's forms with the learned potential PET-MAD (357 atoms): 358 s on 16 vCPUs (Intel Xeon).", "relaxation with r²SCAN (356 atoms): 15 s on one H200.", "single point with r²SCAN, 2 runs (356 to 357 atoms): 2,033 to 3,447 s each on 32 vCPUs (AMD EPYC).", "relaxation with r²SCAN, 5 runs (357 atoms): 1,837 to 2,735 s each on 32 vCPUs (AMD EPYC, Intel Xeon).", "relaxations with a learned potential, and not DFT (357 atoms): 12 s on one shared H100.", "single point with r²SCAN, 2 runs (356 to 357 atoms): 142 to 243 s each on one H200.", "single point with HSE06, 3 runs (356 to 357 atoms): 126 to 2,699 s each on one H200.", "single point with LAK, 2 runs (356 to 357 atoms): 6,548 to 8,425 s each on 32 vCPUs (AMD EPYC, Intel Xeon).", "single point with PBEsol, 2 runs (356 to 357 atoms): 561 to 909 s each on 32 vCPUs (AMD EPYC, Intel Xeon)."]}